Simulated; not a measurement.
{"formula": "MoSe2", "space_group": "P6_3/mmc", "property": "point defect", "of": {"defect": "Mo on Se's site"}, "method": {"name": "HSE06 supercell at one k-point, with the atoms held where r²SCAN+rVV10 left them after a search in PBEsol, and corrected for its size", "program": "VASP 6.6.1, with our DFT code for the band gap and the permittivities, and pydefect 0.10.1 for the correction", "known_error": "This sort of defect wasn't checked systematically, but donors' levels deeper than 0.1 eV were 0.3 eV from measured ones on average, and anion vacancies' 0.5 eV."}, "notes": ["Charges from +2 to −2 were calculated, in a supercell of 54 atoms whose images lie 9.9 Å apart. There, at one mean-value k-point, away from Γ, VASP relaxed 22 defect structures with PBEsol, and then, with r²SCAN+rVV10, the best at each charge that the defect held. A relaxation stops, often at its first step in the second functional, once it is predicted to gain under 4 meV more in the first or 8 meV in the second, and that gain is counted. One that runs out of steps may have up to 50 meV left. The size correction (after Kumagai and Oba) uses a static permittivity of 6.5 to 16.3 by axis.", "Where Mo has a partly filled d or f shell, its levels are less sure, since its structures and spins are r²SCAN's, and a hybrid too can misplace such a shell.", "Each charge's spin was chosen in PBEsol, at a k-point that splits degenerate levels, so a higher one may be the true one. An electron that might trap itself beside it wasn't sought. Only the nearest neighbours are listed, so longer bonds may be left out.", "The remaining notes are on the crystal's structure and ground state.", "A real form can lie above another if it is made at high pressure or temperature. DFT can also misrank two forms, as r²SCAN puts rutile above anatase, and hcp Co above bcc."], "caution": "Some of these results are doubtful; see the notes after them.", "structure": {"cell": {"a": 3.309, "c": 13.224}, "sites": [["Mo", "2b", 0, 0, 0.25], ["Se", "4f", "1/3", "2/3", 0.1248]], "relaxed_in": "r²SCAN+rVV10", "starting_structure": "a calculated one from the Materials Project"}, "values": {"host_band_gap_eV": 1.48, "stable_charges": [1, 0, -1], "transition_levels": [{"charges": "+1/0", "above_valence_band_eV": 0.45, "below_conduction_band_eV": 1.02}, {"charges": "0/-1", "above_valence_band_eV": 0.97, "below_conduction_band_eV": 0.51}]}, "ground_state": {"method": "r²SCAN+rVV10", "program": "our DFT code", "energy_above_hull_meV_per_atom": 6, "magnetic_order": "none"}, "notes_on_the_results": {"notes": ["The perfect crystal gains by a distortion that a defect or a carrier set off in another calculation, so it is probably unstable at 0 K, and these numbers are for the undistorted form.", "VASP then ran HSE06 on four of the defect's structures and on the perfect cell, with the atoms held. Those are the states that were stable in r²SCAN or might become so, and the hybrid hasn't tested any other charge. The valence-band top is the perfect cell's highest level, moved by r²SCAN's step from its k-point to the true top, and the gap of 1.5 eV is HSE06's by our DFT code.", "As the Fermi level rises through the gap, the defect's charge goes from +1 to 0, then −1. (+1/0) lies 0.45 eV above the valence-band top and 1.02 eV below the conduction-band bottom. (0/−1) lies 0.97 eV above the valence-band top and 0.51 eV below the conduction-band bottom.", "Counting from the valence-band top, the study from r²SCAN+rVV10's energies, in the same gap, has (+1/0) at 0.54 eV; (0/−1) at 0.93 eV.", "At a charge of 0, with two unpaired electrons and 57% of the atoms' spin on one Mo, it has 3 Mo at 2.62 to 2.74 Å and 2 Se at 3.15 to 3.19 Å, where Se had 3 Mo at 2.53 Å and 2 Se at 3.31 Å, and lies 0.4 Å off the site. At a charge of −1, with three unpaired electrons and 58% of the atoms' spin on one Mo, it has 3 Mo at 2.72 to 2.80 Å and 5 Se at 3.20 to 3.30 Å, where Se had 3 Mo at 2.53 Å and 5 Se at 3.31 Å, and lies 0.4 Å off the site. At a charge of +1, with one unpaired electron and 62% of the atoms' spin on one Mo, it has 3 Mo at 2.61 to 3.10 Å and 3 Se at 2.66 to 2.99 Å, where Se had 3 Mo at 2.53 Å, and lies 0.9 Å off the site.", "The remaining notes are on the crystal's structure and ground state.", "The crystal lies 6 meV per atom above another structure of this formula, one from the Materials Project in space group R3m.", "At its size, the gap in r²SCAN+rVV10 is typically 20 to 40% too narrow, by our tests, and can be under half the real one."]}, "run_times": {"this_property": ["Our DFT code, r²SCAN single point, 2 runs (6 atoms): 4 s (98 k-points) and 5 s (363 k-points) on 4 vCPUs (Intel Xeon).", "Our DFT code, r²SCAN single point with band energies, 4 runs (6 atoms): from 3 s (98 k-points, bands at 22 k-points) to 7 s (98 k-points, bands at 70 k-points) on 4 vCPUs, summing to 19 s.", "Our DFT code, HSE06 single point with band energies (6 atoms, 128 k-points, bands at 3 k-points): 32 s on 16 vCPUs (AMD EPYC).", "Our DFT code, r²SCAN DFPT Γ-point phonons, permittivity and Born charges with their ground state (6 atoms, 128 k-points, 128-point k-mesh for the density and further k-points of its own for the field's response): 53 s on 4 vCPUs (AMD EPYC).", "pydefect, finite-size charge corrections, 26 runs: 2 to 3 s each on 4 vCPUs, summing to 56 s.", "Its runs, timed or not, include those on the perfect crystal, and the semilocal search for the defect's structures."]}}